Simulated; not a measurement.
{"formula": "Sc3InGa2", "space_group": "P4/mmm", "property": "Bader charges", "method": {"name": "r²SCAN, with Bader's analysis of the density", "program": "our DFT code", "known_error": "In our tests on over 100 crystals, our DFT code's and VASP's mean charges of an element differed by 0.01 e in the median, and by about 0.3 e at most, in perchlorates, where our DFT code's match a calculation with all the electrons."}, "notes": ["Sites are numbered by element in the order of the structure's list, and are given only where an element's atoms differ by 0.05 e or more.", "A Bader charge is not an oxidation state: in a salt it's usually smaller, and in an alloy it also counts how the atoms share the space.", "Our own script averages the atoms' charges, and gives any maximum of the density on a bond between two like atoms of a non-metal or metalloid to those atoms.", "Electrons between the atoms, as in an electride, count as an atom's unless the density has a maximum there."], "caution": "The crystal's structure or ground state is in some doubt; see the notes after the results.", "values": {"mean_charges_e": {"Sc": 1.31, "In": -1.14, "Ga": -1.4}, "charges_of_unlike_sites_e": {"Sc1": 1.35, "Sc2": 1.3}, "mean_basin_volumes_Å3": {"Sc": 12.8, "In": 29.4, "Ga": 25.5}}, "structure": {"cell": {"a": 3.112, "c": 12.273}, "sites": [["Sc", "1a", 0, 0, 0], ["Sc", "2g", 0, 0, 0.3149], ["In", "1d", 0.5, 0.5, 0.5], ["Ga", "2h", 0.5, 0.5, 0.1592]], "relaxed_in": "r²SCAN", "starting_structure": "a calculated one from the Alexandria database"}, "ground_state": {"method": "r²SCAN", "program": "our DFT code", "energy_above_hull_meV_per_atom": 35, "magnetic_order": "antiferromagnetic", "kind_of_order_is_decided_in_this_method": false}, "notes_on_the_results": {"notes": ["The remaining notes are on the crystal's structure and ground state.", "The magnetic order is undecided, since the lowest states are too close to rank with confidence. DFT often gives a metal weak moments that the real one lacks, so this one's may not be real."]}, "run_times": {"this_property": ["Our DFT code, r²SCAN single point with Bader charges (12 atoms, 392 k-points, spin-polarised): 35 s on 16 vCPUs (Intel Xeon)."]}}